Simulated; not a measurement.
{"formula": "RbCu2TaTe4", "space_group": "Ama2", "property": "refractive index and optical absorption", "method": {"name": "r²SCAN+rVV10 by independent particles, moved to HSE06's gap, without excitons, local fields, phonons or spin–orbit coupling", "program": "dft", "known_error": "In our tests on 54 crystals with direct gaps over 1.2 eV, it missed the refractive index measured below the gap by 3% on average, while Abbe numbers were about a quarter too high, and absorption near the edge was often only half the measured."}, "notes": ["If p, d or f levels of Te form a band edge, spin–orbit coupling mixes them, which can brighten a weak or forbidden transition, though not one that parity forbids, and can shrink the spread between polarisations.", "The onsets share the error of HSE06's gap. In our tests on nine compounds of Cu with an early transition metal, HSE06 was usually too wide, by 0.3 eV on average, and in two such oxides of Ag it was within 0.25.", "Coordinates of k are in the reciprocal axes of the conventional cell.", "The remaining notes are on the crystal's structure and ground state.", "r²SCAN+rVV10 puts Cu's and Ag's filled d levels too high, so such a compound's gap is typically 0.6 to 1.1 eV too narrow, and can close."], "caution": "Some of these results are doubtful; see the notes after them.", "values": {"refractive_index_at_long_wavelengths": 2.77, "electronic_permittivity": 7.69, "refractive_index_at_589_nm": 3.4, "refractive_index_at_589_nm_by_polarisation": {"along a": 3.45, "along b": 3.34, "along c": 3.43}, "birefringence_at_long_wavelengths": 0.072, "birefringence_at_589_nm": 0.11, "abbe_number": null, "onset_of_direct_absorption_at_1_per_μm_eV": 2.01, "onset_above_band_gap_eV": 0.23, "onset_of_direct_absorption_at_10_per_μm_eV": 2.4, "direct_absorption_at_589_nm_per_μm": 2.8, "efficiency_of_an_ideal_solar_cell_0.5_μm_thick_by_direct_absorption_percent": 19.9}, "structure": {"cell": {"a": 8.153, "b": 20.351, "c": 5.95}, "sites": [["Rb", "4b", 0.25, 0.186, 0], ["Cu", "4a", 0, 0, 0.2538], ["Cu", "4b", 0.25, 0.396, 0.2438], ["Ta", "4b", 0.25, 0.3957, 0.7435], ["Te", "4b", 0.25, 0.2907, 0.491], ["Te", "4b", 0.25, 0.5018, 0.4845], ["Te", "8c", 0.0123, 0.1052, 0.4985]], "relaxed_in": "r²SCAN+rVV10", "starting_structure": "a calculated one from the Materials Project"}, "ground_state": {"method": "r²SCAN+rVV10", "program": "dft", "energy_above_hull_meV_per_atom": 0, "magnetic_order": "none"}, "notes_on_the_results": {"notes": ["Every transition is moved up by 0.43 eV, which makes the least direct gap 1.79 eV, as in HSE06. That is also its band gap, to within 0.02 eV.", "The transition across r²SCAN+rVV10's least direct gap, at the zone-boundary point k = (0, 1, 0), is forbidden or nearly so: its Kane energy 2|p|²/m is under 0.01 eV. The first transition at that point whose mean Kane energy is 1 eV or more lies 1.53 eV higher.", "Some polarisation reaches 1 per μm at 1.99 eV, and at 2.09 eV all of them do, a spread of 0.10 eV. By axis, it is first reached at 2.02 eV along a, 2.09 eV along b and 1.99 eV along c.", "Up to 9 eV, the mean ε₂, smoothed, has peaks of 9.6 at 3.0 eV, 6.6 at 5.7 eV and 6.7 at 7.1 eV.", "Light of 589 nm lies above the direct gap, so the index there is the real part of a complex one, which we haven't tested and which can change fast with the wavelength. The mean index rises by 0.7355 from 656 to 486 nm, for an Abbe number of 3.3, which doesn't count, since the crystal absorbs at or near those wavelengths.", "Sunlight (AM1.5G) offers 20.2 mA/cm² above the band gap of 1.78 eV, of which a film 500 nm thick on a mirror, with no reflection at its front, absorbs 14.7. With only the radiative loss of a perfect absorber with that gap, a film's efficiency would be 19.9%.", "Spin–orbit coupling, which is left out, narrows the band gap by 0.07 eV, but hardly changes the least direct one."]}, "run_times": {"this_property": ["HSE06 single point with band energies (16 atoms, 36 k-points, bands at 6 k-points): 48 s on 32 vCPUs (AMD EPYC).", "r²SCAN+rVV10 single point with independent-particle optics, 2 runs (16 atoms, 36 k-points): 1.9 min (1 k-point for the optics, 36 empty bands) and 22 min (96 empty bands) on 4 vCPUs (Intel Xeon).", "Together these used 2.0 vCPU-hours."]}}